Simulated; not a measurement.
{"formula": "Cd4OS3", "space_group": "Pmn2_1", "property": "point defect", "of": {"defect": "S on O's site"}, "method": {"name": "DD-RSH-CAM supercell at one k-point, with the atoms held where r²SCAN left them after a search in PBEsol, and corrected for its size", "program": "VASP 6.6.1, with our DFT code for the band gap and the permittivities, and pydefect 0.10.1 for the correction"}, "notes": ["Charges from +2 to −2 were calculated, in a supercell of 48 atoms whose images lie 9.5 Å apart. There, at one mean-value k-point, away from Γ, VASP relaxed 17 defect structures with PBEsol, and then, with r²SCAN, the best at each charge that the defect held. A relaxation stops, often at its first step in the second functional, once it is predicted to gain under 4 meV more in the first or 8 meV in the second, and that gain is counted. One that runs out of steps may have up to 50 meV left. The size correction (after Kumagai and Oba) uses a static permittivity of 9.5 to 10.3 by axis.", "An electron that might trap itself beside it wasn't sought. Only the nearest neighbours are listed, so longer bonds may be left out.", "In our tests on nine oxides of Zn, Cd or main-group metals, DD-RSH-CAM's gap was always wider than the measured one, by 0.7 eV on average. So this gap may be too wide, and levels may lie nearer one edge or both than is given.", "The remaining notes are on the crystal's structure and ground state.", "The gap of an oxide of Zn, Cd, In or tetravalent Sn in r²SCAN is often half the real one."], "structure": {"cell": {"a": 8.03, "b": 6.96, "c": 6.507}, "sites": [["Cd", "2a", 0, 0.1262, 0], ["Cd", "2a", 0, 0.8214, 0.4485], ["Cd", "4b", 0.2285, 0.6793, 0.0023], ["O", "2a", 0, 0.8263, 0.1096], ["S", "2a", 0, 0.1543, 0.6091], ["S", "4b", 0.2465, 0.3294, 0.1117]], "relaxed_in": "r²SCAN", "starting_structure": "a calculated one from the Alexandria database"}, "values": {"host_band_gap_eV": 2.34, "stable_charges": [0], "transition_levels": []}, "ground_state": {"method": "r²SCAN", "program": "our DFT code", "energy_above_hull_meV_per_atom": 37, "magnetic_order": "none"}, "notes_on_the_results": {"notes": ["VASP then ran DD-RSH-CAM on one of the defect's structures and on the perfect cell, with the atoms held. Those are the states that were stable in r²SCAN or might become so, and the hybrid hasn't tested any other charge. The valence-band top is the perfect cell's highest level, moved by r²SCAN's step from its k-point to the true top, and the gap of 2.3 eV is DD-RSH-CAM's by our DFT code. DD-RSH-CAM's share of exact exchange falls from 100% at short range to 18% at long range, which is the inverse of the crystal's electronic permittivity, and is half way between at 0.4 Å.", "The defect is neutral at every Fermi level, with no level found in the gap. No positive state was found to be stable in the gap. No negative state was found to be stable in the gap.", "Counting from the valence-band top, the study from r²SCAN's energies, in HSE06's gap of 1.8 eV, has no level in the gap.", "At a charge of 0, it has 4 Cd at 2.49 Å, where O had 4 Cd at 2.21 Å."], "on_the_method": {"known_error": "This sort of defect wasn't checked systematically, but donors' levels deeper than 0.1 eV were 0.4 eV from measured ones on average, and anion vacancies' 0.2 eV."}}, "run_times": {"this_property": ["Our DFT code, r²SCAN DFPT permittivity and Born charges with their ground state (16 atoms, 72 k-points, 336-point k-mesh for the density and further k-points of its own for the field's response): 5.5 min on 16 vCPUs (AMD EPYC).", "Our DFT code, RPA@r²SCAN dielectric matrix at one q-point with its ground state (16 atoms, 2 k-points, 1,517 empty bands, 150 eV screening cutoff): 46 s on 16 vCPUs (AMD EPYC).", "Our DFT code, DD-RSH-CAM single point (16 atoms, 54 k-points): 4.8 min on 16 vCPUs (AMD EPYC).", "Our DFT code, r²SCAN single point (16 atoms, 36 k-points): 18 s on 4 vCPUs (AMD EPYC).", "Our DFT code, HSE06 single point (16 atoms, 54 k-points): 3.5 min on 16 vCPUs (AMD EPYC).", "Our DFT code, r²SCAN single point with band energies (16 atoms, 54 k-points, bands at 4 k-points): 21 s on 4 vCPUs (AMD EPYC).", "Our DFT code, r²SCAN DFPT Γ-point phonons, permittivity and Born charges with their ground state (16 atoms, 72 k-points, 336-point k-mesh for the density and further k-points of its own for the field's response): 6.7 min on 16 vCPUs (AMD EPYC).", "pydefect, finite-size charge corrections, 16 runs: 2 to 3 s each on 4 vCPUs (AMD EPYC), summing to 41 s.", "Its runs, timed or not, include those on the perfect crystal, and the semilocal search for the defect's structures."]}}